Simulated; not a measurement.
{"formula": "TlUH2Cl8", "space_group": "P-1", "property": "refractive index and optical absorption", "method": {"name": "r²SCAN+rVV10 by independent particles, moved to HSE06's gap, without excitons, local fields, phonons or spin–orbit coupling", "program": "dft", "known_error": "We have no test on magnets, and in our tests on 54 other crystals with direct gaps over 1.2 eV, it missed the refractive index measured below the gap by 3% on average."}, "notes": ["Spin–orbit coupling, which is left out, splits a partly filled f shell, and may change the gap and this spectrum markedly.", "The onsets share the error of HSE06's gap. We have no test on such magnets, and in our tests on four magnetic dioxides of actinides HSE06 missed the measured gap by 0.3 eV on average.", "Coordinates of k are in the reciprocal axes of the conventional cell.", "The remaining notes are on the crystal's structure and ground state.", "A partly filled 5f shell has several states in r²SCAN, and a calculation can end in one that is up to 0.1 eV per atom above the lowest, with another gap and another ranking of the magnetic orders. In our tests against measurement, r²SCAN bound uranium's fluorides and chlorides too strongly, by 0.06 to 0.24 eV per atom, and most at its highest valences.", "The ground state's moments on uranium are the spins alone, without the orbital moments that spin–orbit coupling brings. The real moments on uranium, and their order, may be quite different, or they may vanish.", "r²SCAN puts the filled 5f levels of uranium too high and the empty ones too low, so the real gap may be much wider than r²SCAN's, as it was by 1.5 to 2 eV in our tests of three dioxides.", "With spin–orbit coupling a gap in r²SCAN+rVV10 is usually too narrow, so it needn't be nearer the real one than the gap without.", "r²SCAN+rVV10 can choose the wrong magnetic order, or give one to a crystal that really has none."], "caution": "The crystal's structure or ground state is in some doubt; see the notes after the results.", "structure": {"cell": {"a": 6.35, "b": 6.306, "c": 8.893, "alpha": 82.92, "beta": 72.71, "gamma": 78.17}, "sites": [["Tl", "1a", 0, 0, 0], ["U", "1b", 0, 0, 0.5], ["H", "2i", 0.2958, 0.5516, 0.7358], ["Cl", "2i", 0.2452, 0.1049, 0.6464], ["Cl", "2i", 0.2422, 0.6302, 0.4745], ["Cl", "2i", 0.2433, 0.129, 0.2353], ["Cl", "2i", 0.2971, 0.5131, 0.8822]], "relaxed_in": "r²SCAN+rVV10", "starting_structure": "a calculated one from the Alexandria database"}, "values": {"refractive_index_at_long_wavelengths": 1.77, "electronic_permittivity": 3.12, "refractive_index_at_589_nm": 1.81, "refractive_index_at_589_nm_by_polarisation": {"at 28° from a": 1.76, "at 31° from b": 1.79, "at 5° from c": 1.86}, "birefringence_at_long_wavelengths": 0.091, "birefringence_at_589_nm": 0.1, "abbe_number": 27, "onset_of_direct_absorption_at_1_per_μm_eV": 4.45, "onset_above_band_gap_eV": 1.02, "onset_of_direct_absorption_at_10_per_μm_eV": 4.66, "direct_absorption_at_589_nm_per_μm": 0, "efficiency_of_an_ideal_solar_cell_0.5_μm_thick_by_direct_absorption_percent": 0.1}, "ground_state": {"method": "r²SCAN+rVV10", "program": "dft", "energy_above_hull_meV_per_atom": 13, "magnetic_order": "ferromagnetic", "kind_of_order_is_decided_in_this_method": false}, "notes_on_the_results": {"notes": ["Every transition is moved up by 1.75 eV, which makes the least direct gap 3.45 eV, as in HSE06. The band gap in HSE06 is 3.43 eV, and without a phonon or the flip of a spin nothing is absorbed between the two.", "The transition across r²SCAN+rVV10's least direct gap, at the zone-boundary point k = (0.5, 0.5, 0), is forbidden or nearly so: its Kane energy 2|p|²/m is under 0.01 eV. No transition at that point up to 3.0 eV higher has a mean Kane energy of 1 eV.", "Direct absorption that is under 1 per μm, but can still matter in a thick piece, begins at the least direct gap of 3.45 eV.", "Some polarisation reaches 1 per μm at 4.42 eV, and at 4.56 eV all of them do, a spread of 0.14 eV. The first polarisation lies at 23° from c and the last at 26° from a, 88° apart.", "Up to 10 eV, the mean ε₂, smoothed by 0.1 eV, has peaks of 2.8 at 4.9 eV, 2.4 at 6.9 eV, 3.1 at 7.7 eV and 4.2 at 8.9 eV.", "The shift exceeds the gap that it corrects, so the strength of the absorption near the edge is uncertain. Where that absorption is strong, the index is uncertain too, even at long wavelengths. In a magnet one shift for all transitions is crude, and those within an ion's own shell, which colour many such crystals, are missing. Local fields would lower the index and the absorption most for light polarised perpendicular to its chains. With Tl and uranium, spin–orbit coupling could lower the edge by anything from almost nothing to about 1.2 eV, and no value from this spectrum is corrected for that. If p, d or f levels of Tl and uranium form a band edge, spin–orbit coupling mixes them, which can brighten a weak or forbidden transition, though not one that parity forbids, and can shrink the spread between polarisations. r²SCAN+rVV10 misplaces the f levels of uranium, so the transitions from or to them are unreliable.", "The remaining notes are on the crystal's structure and ground state.", "The magnetic order is undecided, since the lowest states are too close to rank with confidence."]}, "run_times": {"this_property": ["HSE06 single point with band energies, 2 runs (12 atoms, 24 k-points, bands at 4 k-points, spin-polarised): 2.9 to 7.2 min each on 16 vCPUs.", "PBEsol+U single point, 2 runs (12 atoms, 12 k-points, spin-polarised): 13 to 26 s each on 4 vCPUs (Intel Xeon).", "PBEsol+U search for the lowest filling of the orbitals (12 atoms, 12 k-points, spin-polarised, light settings): 1.8 min on 4 vCPUs (Intel Xeon).", "r²SCAN+rVV10 single point with independent-particle optics, 2 runs (12 atoms, 120 k-points, spin-polarised): 35 s (1 k-point for the optics, 35 empty bands) and 6.4 min (72 empty bands, k·p interpolation between the k-points) on 16 vCPUs (AMD EPYC).", "Together these used 4.7 vCPU-hours."]}}